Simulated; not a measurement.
{"formula": "CaIn2Te4", "space_group": "Cccm", "property": "relaxed structure and formation energy", "method": {"name": "r²SCAN+rVV10", "program": "dft", "known_error": "On compounds with a large volume per atom in our tests, it missed measured formation enthalpies by 0.06 eV per atom and volumes by 1.7% on average. Its competing phases and elements may have used any of our builds. Put on one zero, their energies agreed within 0.13 meV per atom in nine of ten, but about one magnetic run in fifty ended in another state."}, "notes": ["A learned potential took the relaxation's first steps, and DFT finished it. No distortion of lower symmetry was looked for, except any that an order of spins or orbitals brings, so the crystal may be unstable against one.", "The values with spin–orbit coupling rest on a further run, with no atom moved. All the others leave it out.", "The hull is built from a list of measured and predicted phases of these elements, in the same method. Most of those were relaxed by a learned potential and then loosely by DFT, which in a few left the potential's cell as it was.", "A label such as Te1 counts that element's sites, in the structure's order.", "The formation energy is relative to fcc Ca, fcc In and trigonal Te.", "Without spin–orbit coupling, a narrow gap in r²SCAN+rVV10 of a compound of Sb, Te, Hg or Tl can be too wide as well as too narrow."], "structure": {"cell": {"a": 7.168, "b": 11.482, "c": 11.538}, "sites": [["Ca", "4a", 0, 0, 0.25], ["In", "8l", 0.0032, 0.2699, 0], ["Te", "8k", 0.25, 0.25, 0.1885], ["Te", "8l", 0.2207, 0.9365, 0]], "relaxed_in": "r²SCAN+rVV10", "before_relaxation": {"source": "a calculated one from the Alexandria database", "space_group": "Cccm", "cell": {"a": 7.247, "b": 11.606, "c": 11.655}, "sites": [["Ca", "4a", 0, 0, 0.25], ["In", "8l", 0.0038, 0.2719, 0], ["Te", "8k", 0.25, 0.25, 0.1891], ["Te", "8l", 0.2159, 0.9363, 0]]}}, "values": {"formation_energy_eV_per_atom": -0.817, "energy_above_hull_meV_per_atom": 33, "cohesive_energy_eV_per_atom": 3.32, "band_gap_eV": 1.08, "gap_is_direct": false, "least_direct_gap_eV": 1.43, "density_g_per_cm3": 5.46, "volume_Å3_per_atom": 33.91, "magnetic_order": "none", "formation_energy_with_spin_orbit_eV_per_atom": -0.811, "band_gap_with_spin_orbit_eV": 0.99, "least_direct_gap_with_spin_orbit_eV": 1.33, "dimensions_of_bonding": 3, "is_polar": false, "nearest_neighbours_Å": {"In–Te": 2.79, "Ca–Te": 3.37}, "neighbours": {"Ca": "8 Te (4 at 3.37 and 4 at 3.46 Å)", "In": "4 Te (1 at 2.79, 2 at 2.81 and 1 at 2.86 Å) [InTe₄ tetrahedron, angles 99 to 121°]", "Te1": "2 In at 2.81 Å (79° apart) and 2 Ca at 3.46 Å", "Te2": "2 In at 2.79 and 2.86 Å (81° apart) and 2 Ca at 3.37 Å"}, "shortest_distances_of_other_pairs_Å": {"In–In": 3.57}, "lowest_mixture_of_other_formulas": [{"formula": "In2Te3", "space_group": "Cc", "share_of_atoms": 0.714, "formation_energy_eV_per_atom": -0.42, "structure_is_from": "our own calculations"}, {"formula": "CaTe", "space_group": "Fm-3m", "share_of_atoms": 0.286, "formation_energy_eV_per_atom": -1.927, "structure_is_from": "the Materials Project"}], "energy_above_that_mixture_meV_per_atom": 33}, "notes_on_the_results": {"notes": ["Through its 8 Te, Ca shares edges with 2 Ca and 4 In, and corners with 4 Ca and 8 In. Through its 4 Te, In shares edges with 2 Ca and 2 In, and corners with 4 Ca.", "Learned potentials relaxed some other structures of this formula and put them higher, and DFT didn't calculate them, so one may still be lower. The nearest are in space groups I422 and I-4, and are estimated to lie about 30 and 60 meV per atom higher.", "The relaxed crystal is itself among the listed phases, one built by analogy with a form of SrIn₂Te₄.", "No moments survive from a start with parallel spins.", "The band gap is indirect, from a point near k = (0, 0, 0.39) to the zone-boundary point k = (0, 1, 0). The least direct gap lies at a point near k = (0.54, 0, 0). Here k is in the reciprocal axes of the conventional cell."]}, "run_times": {"relaxation_and_ground_state": ["The learned potential PET-MAD, first guess at the structure, which DFT may not use (14 atoms): 18 s on 4 vCPUs (AMD EPYC).", "r²SCAN+rVV10 single point, 2 runs (14 atoms): 16 s (18 k-points) and 27 s (24 k-points, spin-polarised) on 4 vCPUs (AMD EPYC).", "r²SCAN+rVV10 single point (14 atoms, 96 k-points): 11 s on 16 vCPUs (AMD EPYC).", "r²SCAN+rVV10 relaxation (14 atoms, 24 k-points, 5 steps): 12 s on 16 vCPUs (AMD EPYC).", "r²SCAN+rVV10 single point with band energies, 3 runs (14 atoms, 24 k-points): from 10 s (bands at 25 k-points) to 13 s (bands at 43 k-points) on 16 vCPUs (AMD EPYC), summing to 34 s.", "r²SCAN+rVV10 single point with band energies, 2 runs (14 atoms, 24 k-points, bands at 17 k-points): 26 to 28 s each on 4 vCPUs (AMD EPYC).", "r²SCAN+rVV10+SOC single point with band energies (14 atoms, 18 k-points, bands at 12 k-points): 21 s on 16 vCPUs (AMD EPYC).", "Together these used 28 vCPU-minutes."]}}